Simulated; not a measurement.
{"formula": "Ti6NbZn5", "space_group": "Cmmm", "property": "plasma frequency and Fermi velocity", "method": {"name": "r²SCAN", "program": "The DFT code and BoltzTraP2 26.3.1", "known_error": "In our tests on 28 metals, its plasma frequencies missed the measured ones by 13% in the median and were mostly too high, most of all in the magnets Fe and FeSn, at 1.7 and 2.6 times the measured."}, "notes": ["BoltzTraP2 interpolated the bands from 1776 irreducible k-points. The sums over the Fermi surface are at 300 K, without spin–orbit coupling. The plasma frequency is Drude's, unscreened. All electrons are taken to have one mean free path λ, which isn't calculated. Correlations that make electrons heavier are left out.", "These are the figures of the magnetic order that is given, and can change much with that order."], "caution": "The crystal's structure or ground state is in some doubt; see the notes after the results.", "values": {"plasma_frequency_eV": 1.71, "rms_fermi_velocity_1e5_m_per_s": 1.59, "resistivity_times_mean_free_path_1e-16_ohm_m2": 29.6, "lowest_plasma_frequency_eV": 1.15, "highest_plasma_frequency_eV": 2.2, "resistivity_times_mean_free_path_along_best_axis_1e-16_ohm_m2": 19.0, "resistivity_times_mean_free_path_along_worst_axis_1e-16_ohm_m2": 55.8}, "structure": {"cell": {"a": 4.478, "b": 13.419, "c": 6.272}, "sites": [["Ti", "4k", 0, 0, 0.2522], ["Ti", "8n", 0, 0.3329, 0.2478], ["Nb", "2b", 0.5, 0, 0], ["Zn", "2c", 0.5, 0, 0.5], ["Zn", "4i", 0, 0.1616, 0], ["Zn", "4j", 0, 0.1675, 0.5]], "relaxed_in": "r²SCAN", "starting_structure": "a calculated one from the Alexandria database"}, "ground_state": {"method": "r²SCAN", "program": "dft", "energy_above_hull_meV_per_atom": 34, "magnetic_order": "antiferromagnetic", "kind_of_order_is_decided_in_this_method": false}, "notes_on_the_results": {"notes": ["The plasma frequency is 2.20 eV along a, 1.60 along c and 1.15 along b, with a root mean square of 1.71. On their own k-mesh, these sums have 0.70 states per eV and atom at the Fermi level.", "The resistivity times λ is 19.0 × 10⁻¹⁶ Ω m² along a, 32.7 along c and 55.8 along b, with a harmonic mean of 29.6.", "The remaining notes are on the crystal's structure and ground state.", "The magnetic order is undecided, since the lowest states are too close to rank with confidence. DFT often gives a metal weak moments that the real one lacks, so this one's may not be real."]}, "run_times": {"this_property": ["r²SCAN single point with band energies, 13 runs (24 atoms, 288 k-points, spin-polarised): from 54 s (bands at 50 k-points) to 3.2 min (bands at 320 k-points) on 16 vCPUs (AMD EPYC), summing to 28 min.", "BoltzTraP2, band interpolation and Boltzmann transport, 5 runs (24 atoms, 28 bands): from 5 s (50 irreducible k-points) to 25 s (1,776 irreducible k-points) on 4 vCPUs (AMD EPYC), summing to 54 s.", "Together these used 7.5 vCPU-hours."]}}